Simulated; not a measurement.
{"what": "The least recoil energy that knocks RuCl off a surface, as in sputtering and in the ion step of plasma atomic layer etching", "surface": "bare Ru(0001), then modified (added Cl: 9 in the cell, or 11.9 per nm²)", "kick": "It's given to the group RuCl, led by its Ru, along the outward normal. All its atoms get the same velocity, whereas a real collision usually hits one. Of a recoil of the Ru alone, only 74% would be the motion of the group as a whole, so its threshold could be quite different.", "series": "Other records change the material, its ending, the modifier, its coverage, the kicked atoms or the angle.", "method": "Born–Oppenheimer molecular dynamics in plane-wave PAW DFT, with r²SCAN in VASP, a cutoff of 400 eV and no dipole correction. It has a shifted 2×2 mesh, Gaussian smearing of 0.2 eV, whose free energy it follows, and the PAW files Cl and Ru.", "search": "The kicked atoms are given one common velocity, and the rest start still, at 0 K. Velocity Verlet moves them on VASP's forces, with no thermostat and a time step that keeps each move under about 0.1 Å. As bonds stretch, the electrons are solved again from spin-polarised starts, and a lower state is taken. A trial near the threshold then goes back to about where that state became the lower. The energy that it still gains is added to the outward motion of the kicked atoms and their ligands. A trial ends once the leading atom has turned back, or has come clear, with whatever it carries, by 2.5 Å more than the covalent radii's sum and at least 4 Å, or by 0.8 Å less once it's over the whole slab and pulled by under 0.2 eV/Å. One that does neither in 1.6 ps or 700 steps, or that nears the slab's next image, counts as not leaving. One that is clear counts as leaving if it has energy to spare. That is its kinetic energy along the normal, less the binding that remains and the numerical drift of the total energy, of which a hot molecule, or one with atoms that weren't kicked, is charged only its rise's share. The binding comes from the slab and the fragment calculated apart, each neutral and as it stands. Kicks are tried until one that takes it off and one that doesn't lie within 6%. That assumes that a stronger kick never does less, which can fail where the atom runs into others or can take them with it. Where that seemed likely, a weaker kick was tried too.", "limits": "This is one site and one direction, and counts only the first flight. What leaves is taken to be neutral, and the electrons stay in their lowest state that was found. Their total spin is free to change, which a real flight may be too quick for, and would then cost more. There are no vibrations, which would spread the threshold, and no spin–orbit coupling, which would lower it for a heavy open-shell atom. It isn't the ion energy at which sputtering begins, since an ion passes on only part of its energy, and that has to be turned outwards.", "check_against_measurements": "Three thresholds in r²SCAN were checked against electron-beam damage. A threshold's largest part is the energy to free an atom, which was checked by 24 elements' cohesive energies, without zero-point or spin–orbit terms. In r²SCAN those are a mean of 0.36 eV (6%) off, and the differences between elements 0.51 eV (25%), of which 94% have the right sign. The three thresholds meet the marks that were set beforehand, but those differences miss theirs, of 20%, so a comparison between elemental solids is rough. Ru's own cohesive energy is 6.36 eV, 5.7% under the measured one (Kittel, 2005). Its bonds to other elements weren't checked.", "slab": "Ru₆₀Cl₉, over 76 Å². The slab was cut from the bulk crystal, with 5 atomic layers. The lowest 2 are held at the bulk's places. The modified layer is the lowest, in r²SCAN+rVV10 in our DFT code, of those that learned potentials proposed after 14,122 trial structures. A plasma leaves a layer that is less ordered, and often thicker. Its lattice is r²SCAN+rVV10's, from our DFT code. Its free atoms were relaxed in r²SCAN in VASP, to a largest force of 0.03 eV/Å.", "threshold_in_r²SCAN": {"eV": 6.51, "between_eV": [6.335, 6.684], "found": "as the middle of those two kicks, to within 2.7%", "the_Ru_leaves_just_above_it_as": "RuCl₂"}, "the_kicked_atoms": {"about": "In r²SCAN, before the kick. Bonds are judged by distance, up to 1.25 times the covalent radii's sum, but none is counted between a compound's cations, and only one for an H on a non-metal. Bader's charges scatter by about 0.1 e between like atoms.", "kicked_mass_Da": 136.5, "depth_of_the_Ru_under_the_highest_atom_Å": 2.32, "bonds_to_the_rest_Å": {"Ru–Ru": [2.61, 2.61, 2.61, 2.69, 2.69, 2.7, 2.7, 2.7, 2.7]}, "bonds_within_the_group_Å": {"Ru–Cl": [2.33]}, "Bader_charges_e": {"the_kicked_Ru": 0.22, "the_whole_group": -0.22, "mean_of_the_atoms_that_hold_it": {"Ru": 0.19}}}, "frozen_removal_energy": {"about": "The energy to take the kicked atoms far away with every atom frozen, theirs and the slab's, as single points on the r²SCAN structure. The slab and the free atoms are each neutral, and each the lowest that a few starting spins led to. The other methods start from r²SCAN's electronic states, and only rVV10 has long-range dispersion. Nothing relaxes, so it's more than a desorption energy.", "eV": {"r²SCAN": 6.49, "r²SCAN+rVV10": 7.19, "PBEsol": 8.15, "RPBE": 5.38}, "the_methods": "agree that it costs energy", "spread_eV": 2.77, "spread_%_of_r²SCAN's": 42.6, "moments_in_r²SCAN_μB": {"free RuCl": 3, "the slab that is left": 0.0}}, "trials_in_r²SCAN": [{"kick_eV": 5.385, "outcome": "the Ru turned back", "after_fs": 478, "steps_calculated": 111, "highest_rise_of_the_group's_centre_Å": 3.75, "gained_by_changes_of_spin_state_eV": 0.27, "drift_of_the_total_energy_%_of_the_kick": -0.8}, {"kick_eV": 6.005, "outcome": "the Ru turned back", "after_fs": 402, "steps_calculated": 100, "highest_rise_of_the_group's_centre_Å": 4.02, "gained_by_changes_of_spin_state_eV": 0.11, "drift_of_the_total_energy_%_of_the_kick": 1.0}, {"kick_eV": 6.335, "outcome": "the Ru turned back", "after_fs": 396, "steps_calculated": 94, "highest_rise_of_the_group's_centre_Å": 4.15, "gained_by_changes_of_spin_state_eV": 0.01, "drift_of_the_total_energy_%_of_the_kick": -1.7}, {"kick_eV": 6.684, "outcome": "RuCl₂ leaves", "after_fs": 504, "steps_calculated": 120, "highest_rise_of_the_group's_centre_Å": 5.29, "kinetic_energy_along_the_normal_eV": 0.36, "binding_that_remains_eV": 0.1, "spare_eV": 0.25, "gained_by_changes_of_spin_state_eV": 0.13, "drift_of_the_total_energy_%_of_the_kick": 0.5}, {"kick_eV": 7.052, "outcome": "RuCl₂ leaves", "after_fs": 538, "steps_calculated": 127, "highest_rise_of_the_group's_centre_Å": 5.36, "kinetic_energy_along_the_normal_eV": 0.28, "binding_that_remains_eV": 0.11, "spare_eV": 0.22, "gained_by_changes_of_spin_state_eV": 0.01, "drift_of_the_total_energy_%_of_the_kick": -1.7}, {"kick_eV": 7.44, "outcome": "RuCl leaves", "after_fs": 378, "steps_calculated": 92, "highest_rise_of_the_group's_centre_Å": 5.81, "kinetic_energy_along_the_normal_eV": 0.32, "binding_that_remains_eV": 0.21, "spare_eV": 0.08, "gained_by_changes_of_spin_state_eV": 0.01, "drift_of_the_total_energy_%_of_the_kick": 0.4}, {"kick_eV": 9.38, "outcome": "RuCl leaves", "after_fs": 212, "steps_calculated": 62, "highest_rise_of_the_group's_centre_Å": 5.34, "kinetic_energy_along_the_normal_eV": 2.69, "binding_that_remains_eV": 0.25, "spare_eV": 2.4, "gained_by_changes_of_spin_state_eV": 0.29, "drift_of_the_total_energy_%_of_the_kick": 0.4}], "tests_of_the_method": {"The frozen removal energy in r²SCAN on a shifted 4×4 mesh": {"eV": 6.46, "difference_eV": -0.02, "difference_%": -0.3}}, "structure": {"about": "In Å, with atoms counted from 0.", "cell": [[9.343, 0.0, 0.0], [-4.671, 8.091, 0.0], [0.0, 0.0, 24.8]], "symbols": ["Ru", "Ru", "Ru", "Ru", "Ru", "Ru", "Ru", "Ru", "Ru", "Ru", "Ru", "Ru", "Ru", "Ru", "Ru", "Ru", "Ru", "Ru", "Ru", "Ru", "Ru", "Ru", "Ru", "Ru", "Ru", "Ru", "Ru", "Ru", "Ru", "Ru", "Ru", "Ru", "Ru", "Ru", "Ru", "Ru", "Cl", "Cl", "Cl", "Ru", "Ru", "Ru", "Ru", "Ru", "Ru", "Ru", "Ru", "Ru", "Ru", "Ru", "Ru", "Cl", "Cl", "Cl", "Ru", "Ru", "Ru", "Ru", "Ru", "Ru", "Ru", "Ru", "Ru", "Ru", "Ru", "Ru", "Cl", "Cl", "Cl"], "positions": [[-1.557, 5.394, 2.0], [3.114, 0.0, 2.0], [0.779, 1.348, 2.0], [0.779, 4.045, 2.0], [0.779, 6.742, 2.0], [3.114, 2.697, 2.0], [3.114, 5.394, 2.0], [7.786, 0.0, 2.0], [5.45, 1.348, 2.0], [5.45, 4.045, 2.0], [-3.893, 6.742, 2.0], [-1.557, 2.697, 2.0], [-0.779, 4.045, 4.126], [-0.779, 6.742, 4.126], [1.557, 0.0, 4.126], [1.557, 2.697, 4.126], [1.557, 5.394, 4.126], [3.893, 1.348, 4.126], [3.893, 4.045, 4.126], [3.893, 6.742, 4.126], [6.228, 0.0, 4.126], [6.228, 2.697, 4.126], [-3.114, 5.394, 4.126], [-0.779, 1.348, 4.126], [-1.551, 5.394, 6.26], [3.111, -0.006, 6.25], [0.772, 1.338, 6.262], [0.775, 4.051, 6.26], [-0.779, 4.045, 8.419], [-0.777, 6.739, 8.423], [1.553, 0.0, 8.423], [1.556, 2.696, 8.386], [-1.567, 5.389, 10.47], [3.115, 0.001, 10.513], [0.78, 1.35, 10.476], [0.779, 4.035, 10.471], [0.0, 0.0, 12.356], [1.562, 2.705, 12.34], [3.117, 0.004, 12.837], [3.121, 2.697, 6.26], [7.782, -2.703, 6.25], [5.444, -1.359, 6.262], [5.446, 1.354, 6.26], [3.893, 1.348, 8.419], [3.895, 4.042, 8.423], [6.224, -2.698, 8.423], [6.228, -0.001, 8.386], [3.105, 2.692, 10.471], [7.786, -2.696, 10.513], [5.451, -1.347, 10.476], [5.45, 1.338, 10.47], [4.671, -2.697, 12.356], [6.233, 0.008, 12.34], [7.788, -2.692, 12.837], [7.792, 0.0, 6.26], [12.454, -5.4, 6.25], [10.115, -4.056, 6.262], [10.118, -1.343, 6.26], [8.564, -1.349, 8.419], [8.566, 1.345, 8.423], [10.896, -5.394, 8.423], [10.899, -2.698, 8.386], [7.776, -0.005, 10.47], [12.458, -5.393, 10.513], [10.122, -4.044, 10.476], [10.122, -1.359, 10.47], [9.343, -5.394, 12.356], [10.904, -2.689, 12.34], [12.459, -5.389, 12.837]], "held_atoms": [0, 1, 2, 3, 4, 5, 6, 7, 8, 9, 10, 11, 12, 13, 14, 15, 16, 17, 18, 19, 20, 21, 22, 23], "kicked_atoms": [33, 38], "direction_of_the_kick": [0, 0, 1], "moves_of_over_0.2_Å_by_the_end_of_the_trial_at_6.684_eV": {"Ru 33": [0.42, 0.84, 5.46], "Cl 36": [0.54, -0.07, 0.08], "Cl 37": [0.35, 0.04, -0.08], "Cl 38": [-0.29, -0.41, 4.8], "Ru 50": [-0.17, 0.05, -0.1], "Cl 51": [-0.3, 0.39, 0.07], "Cl 52": [-0.16, 0.32, -0.08], "Cl 53": [-0.21, 0.26, -0.02], "Cl 66": [-0.15, -0.22, 2.63], "Cl 67": [-0.28, -0.48, 0.05], "Cl 68": [0.33, -0.06, -0.02]}}, "run_times": ["r²SCAN relaxation in VASP (69 atoms): 1,878 s on 32 vCPUs (AMD EPYC).", "single point in VASP (r²SCAN), 8 runs (66 to 69 atoms): 256 to 1,170 s each on 32 vCPUs (AMD EPYC, Intel Xeon).", "single points of a free atom or molecule in VASP, in several spin states (r²SCAN), 5 runs (2 to 3 atoms): 275 to 646 s each on 16 vCPUs (AMD EPYC).", "a leg of a r²SCAN trajectory in VASP, 31 runs (69 atoms): 2,438 to 10,616 s each on 32 vCPUs (AMD EPYC, Intel Xeon).", "single points in VASP (r²SCAN, r²SCAN+rVV10, PBEsol, RPBE), 2 runs (67 to 69 atoms): 427 to 550 s each on 32 vCPUs (AMD EPYC).", "single points of a free atom or molecule in VASP, in several spin states (r²SCAN, r²SCAN+rVV10, PBEsol, RPBE) (2 atoms): 352 s on 16 vCPUs (Intel Xeon).", "r²SCAN single point in VASP, with Bader's charges by critic2 (69 atoms): 581 s on 32 vCPUs (AMD EPYC)."]}